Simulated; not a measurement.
{"formula": "Y4GaSeS2", "space_group": "P2/m", "property": "electric field gradients and quadrupole couplings", "method": {"name": "r²SCAN", "program": "dft", "known_error": "In our tests on 74 crystals, 83 quadrupole couplings of various elements lay typically 10% from the measured ones, and within 25% four times in five, though small ones can be far off."}, "notes": ["The gradients are for atoms at rest. Vzz is the tensor's principal value of largest size. A coupling is the size of eQVzz/h, for the isotope's tabulated quadrupole moment Q (Stone, IAEA, INDC(NDS)-0833, 2021). A site's number counts its element's sites in the structure's order.", "At Y1, Y2, Se, S1 and S2, a coarser mesh of k-points may change the gradient by up to a quarter, or by 0.04 × 10²¹ V/m² where it is small."], "caution": "Some of these results are doubtful; see the notes after them.", "structure": {"cell": {"a": 7.005, "b": 3.943, "c": 7.064, "beta": 108.86}, "sites": [["Y", "2m", 0.2558, 0, 0.7628], ["Y", "2n", 0.2544, 0.5, 0.2487], ["Ga", "1a", 0, 0, 0], ["Se", "1f", 0, 0.5, 0.5], ["S", "1e", 0.5, 0.5, 0], ["S", "1g", 0.5, 0, 0.5]], "relaxed_in": "r²SCAN", "starting_structure": "a calculated one from the Alexandria database"}, "values": {"sites": {"Y1": {"Vzz_1e21_V_per_m2": -3.52, "asymmetry": 0.29}, "Y2": {"Vzz_1e21_V_per_m2": 4.49, "asymmetry": 0.1}, "Ga": {"Vzz_1e21_V_per_m2": 6.87, "asymmetry": 0.05, "Vzz_axis": "along b", "isotope": "69Ga", "quadrupole_coupling_size_MHz": 28.4, "highest_NQR_line_MHz": 14.2}, "Se": {"Vzz_1e21_V_per_m2": 3.89, "asymmetry": 0.5}, "S1": {"Vzz_1e21_V_per_m2": 1.57, "asymmetry": 0.92, "isotope": "33S", "quadrupole_coupling_size_MHz": 2.63, "highest_NQR_line_MHz": 1.49}, "S2": {"Vzz_1e21_V_per_m2": -2.01, "asymmetry": 0.61, "isotope": "33S", "quadrupole_coupling_size_MHz": 3.37, "highest_NQR_line_MHz": 1.79}}}, "ground_state": {"method": "r²SCAN", "program": "dft", "energy_above_hull_meV_per_atom": 36, "magnetic_order": "none"}, "notes_on_the_results": {"notes": ["By Löwdin's projections, Ga's p orbital along the axis of Vzz holds 0.80 electrons, and the two across it 0.96 each on average. These counts move charge from anions to cations, so they compare only between sites with like neighbours, and to about 0.03 electron. In our tests an imbalance of under 0.2 electron followed the gradient poorly.", "Where the asymmetry is near 1, Vzz's sign and axis say little."]}, "run_times": {"this_property": ["r²SCAN single point with electric field gradients, 2 runs (8 atoms): 17 s (1,008 k-points) and 26 s (2,112 k-points) on 16 vCPUs (AMD EPYC).", "r²SCAN single point (8 atoms, 480 k-points): 11 s on 16 vCPUs (AMD EPYC).", "Together these used 14 vCPU-minutes."]}}